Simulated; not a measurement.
{"formula": "MgSnGe2O6", "space_group": "C2/c", "property": "relaxed structure and formation energy", "method": {"name": "r²SCAN", "program": "dft", "known_error": "On oxides and halides in our tests, it missed measured formation enthalpies by 0.07 eV per atom and volumes by 1% on average. Its competing phases and elements may have used any of our builds. Put on one zero, their energies agreed within 0.13 meV per atom in nine of ten, but about one magnetic run in fifty ended in another state."}, "notes": ["A learned potential took the relaxation's first steps, and DFT finished it. No distortion of lower symmetry was looked for, except any that an order of spins or orbitals brings, so the crystal may be unstable against one.", "The values with spin–orbit coupling rest on a further run, with no atom moved. All the others leave it out.", "The hull is built from a list of measured and predicted phases of these elements, in the same method. Most of those were relaxed by a learned potential and then loosely by DFT, which in a few left the potential's cell as it was.", "A label such as O1 counts that element's sites, in the structure's order.", "The formation energy is relative to hcp Mg, grey Sn, diamond Ge and O₂ molecules.", "The gap in r²SCAN is typically 20 to 30% too narrow, by our tests."], "values": {"formation_energy_eV_per_atom": -1.9, "energy_above_hull_meV_per_atom": 109, "cohesive_energy_eV_per_atom": 4.88, "band_gap_eV": 2.42, "gap_is_direct": false, "least_direct_gap_eV": 2.52, "density_g_per_cm3": 4.46, "volume_Å3_per_atom": 14.3, "magnetic_order": "none", "formation_energy_with_spin_orbit_eV_per_atom": -1.897, "band_gap_with_spin_orbit_eV": 2.41, "least_direct_gap_with_spin_orbit_eV": 2.51, "dimensions_of_bonding": 3, "is_polar": false, "nearest_neighbours_Å": {"Ge–O": 1.72, "Mg–O": 1.97, "Sn–O": 2.09}, "neighbours": {"Mg": "6 O (2 at 1.97, 2 at 2.02 and 2 at 2.60 Å)", "Sn": "4 O (2 at 2.09 and 2 at 2.32 Å) [SnO₄, all to one side, with angles of 74, 84, 91 and 160°]", "Ge": "4 O at 1.72 to 1.80 Å [GeO₄ tetrahedron, angles 93 to 118°]", "O1": "1 Ge at 1.74 Å, 1 Mg at 1.97 Å and 1 Sn at 2.09 Å", "O2": "1 Ge at 1.72 Å, 1 Mg at 2.02 Å and 1 Sn at 2.32 Å", "O3": "2 Ge at 1.77 and 1.80 Å (145° apart) and 1 Mg at 2.60 Å"}, "shortest_distances_of_other_pairs_Å": {"Mg–Ge": 3.08, "Mg–Sn": 3.21, "Ge–Ge": 3.41, "Sn–Ge": 3.57, "Sn–Sn": 3.9}, "lowest_mixture_of_other_formulas": [{"formula": "MgGeO3", "space_group": "C2/c", "share_of_atoms": 0.5, "formation_energy_eV_per_atom": -2.351, "structure_is_from": "the Materials Project"}, {"formula": "SnO2", "space_group": "P4_2/mnm", "share_of_atoms": 0.3, "formation_energy_eV_per_atom": -1.869, "structure_is_from": "the Materials Project"}, {"formula": "GeO2", "space_group": "P4_2/mnm", "share_of_atoms": 0.15, "formation_energy_eV_per_atom": -1.818, "structure_is_from": "the Materials Project"}, {"formula": "Ge", "share_of_atoms": 0.05}], "energy_above_that_mixture_meV_per_atom": 109}, "structure": {"cell": {"a": 10.766, "b": 9.971, "c": 5.628, "beta": 108.81}, "sites": [["Mg", "4e", 0, 0.2109, 0.25], ["Sn", "4e", 0, 0.6352, 0.25], ["Ge", "8f", 0.2193, 0.0968, 0.7034], ["O", "8f", 0.0884, 0.2084, 0.6151], ["O", "8f", 0.1333, 0.3243, 0.1586], ["O", "8f", 0.1862, 0.0334, 0.3892]], "relaxed_in": "r²SCAN", "before_relaxation": {"source": "a calculated one from the Alexandria database", "space_group": "C2/c", "cell": {"a": 10.87, "b": 10.124, "c": 5.738, "beta": 109.17}, "sites": [["Mg", "4e", 0, 0.2174, 0.25], ["Sn", "4e", 0, 0.6332, 0.25], ["Ge", "8f", 0.2153, 0.0939, 0.6955], ["O", "8f", 0.088, 0.21, 0.6121], ["O", "8f", 0.1324, 0.3363, 0.1659], ["O", "8f", 0.1783, 0.0357, 0.3772]]}}, "notes_on_the_results": {"notes": ["Through its 6 O, Mg shares edges with 2 Sn and 2 Ge, and corners with 4 Ge. Through its 4 O, Sn shares edges with 2 Mg, and corners with 4 Ge. Through its 4 O, Ge shares an edge with 1 Mg, and corners with 2 Mg, 2 Sn and 2 Ge (Ge–O–Ge 145°).", "Another structure of this formula, one from the Materials Project in space group P2_1/c, lies 16 meV per atom above the crystal.", "No moments survive from a start with parallel spins.", "The band gap is indirect, from Γ to a point near k = (0.87, 0.01, −0.02). The least direct gap lies at a point near k = (0.68, 0.01, 0.01). Here k is in the reciprocal axes of the conventional cell."]}, "run_times": {"relaxation_and_ground_state": ["The learned potential PET-MAD, first guess at the structure, which DFT may not use (20 atoms): 13 s on 4 vCPUs (AMD EPYC).", "r²SCAN single point, 2 runs (20 atoms): 9 s (24 k-points) and 20 s (36 k-points, spin-polarised) on 4 vCPUs (AMD EPYC).", "r²SCAN single point (20 atoms, 144 k-points): 10 s on 16 vCPUs (AMD EPYC).", "r²SCAN relaxation (20 atoms, 36 k-points, 6 steps): 11 s on 16 vCPUs (AMD EPYC).", "r²SCAN single point with band energies, 2 runs (20 atoms, 36 k-points): 10 s (bands at 39 k-points) and 12 s (bands at 90 k-points) on 16 vCPUs (AMD EPYC).", "r²SCAN single point with band energies (20 atoms, 36 k-points, bands at 17 k-points): 14 s on 4 vCPUs (AMD EPYC).", "r²SCAN+SOC single point with band energies (20 atoms, 24 k-points, bands at 14 k-points): 14 s on 16 vCPUs (AMD EPYC).", "Together these used 19 vCPU-minutes."]}}